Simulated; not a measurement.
{"formula": "Hf4CoNiAs2", "space_group": "Pm", "property": "electric field gradients and quadrupole couplings", "method": {"name": "r²SCAN", "program": "our DFT code", "known_error": "In our tests on 74 crystals, none a known magnet or with a U, 83 quadrupole couplings lay typically 10% from the measured ones, but small ones can be far off, and in four salts with nearly degenerate d orbitals Fe's Mössbauer splittings were mostly 1.6 to 3 times too large."}, "notes": ["The gradients are for atoms at rest. Vzz is the tensor's principal value of largest size. A coupling is the size of eQVzz/h, for the isotope's tabulated quadrupole moment Q (Stone, IAEA, INDC(NDS)-0833, 2021). A site's number counts its element's sites in the structure's order.", "Spin–orbit coupling is left out, which can move the gradients at and beside Hf. In our tests it moved some heavy elements' by next to nothing, and Bi's in Bi₂Se₃ by over half.", "The gradient at Ni is less sure than the known error says. In our repeats of gradients over 0.3 × 10²¹ V/m² that passed our other checks, our DFT code's and VASP's sizes differed by over a quarter at 17 of 48 sites of Ni and 12 of 44 of Ir, against 4% of all others.", "The gradients are those of the magnetic state, whose order, uneven filling of the orbitals or slight distortion can give a site a gradient or an asymmetry that the structure's symmetry forbids. Where it makes a site's atoms differ, the largest is given. An NQR line leaves out the hyperfine field of that order, which would split it.", "The remaining notes are on the crystal's structure and ground state.", "r²SCAN puts the magnetic metals Cr, Fe and Co too low in energy beside many of their compounds, so one that has been made can seem unstable, most of all where that element is among its competing phases.", "r²SCAN can give a metal moments that are too large, or that the real one lacks, and can choose the wrong order."], "caution": "Some of these results are doubtful; see the notes after them.", "values": {"sites": {"Hf1": {"Vzz_1e21_V_per_m2": -13.2, "asymmetry": 0.55, "isotope": "177Hf", "quadrupole_coupling_size_MHz": 1074, "highest_NQR_line_MHz": 223}, "Hf2": {"Vzz_1e21_V_per_m2": 6.19, "asymmetry": 0.91, "isotope": "177Hf", "quadrupole_coupling_size_MHz": 505, "highest_NQR_line_MHz": 98.4}, "Hf3": {"Vzz_1e21_V_per_m2": 7.57, "asymmetry": 0.66, "isotope": "177Hf", "quadrupole_coupling_size_MHz": 617, "highest_NQR_line_MHz": 126}, "Hf4": {"Vzz_1e21_V_per_m2": 6.27, "asymmetry": 0.84, "isotope": "177Hf", "quadrupole_coupling_size_MHz": 511, "highest_NQR_line_MHz": 101}, "Co": {"Vzz_1e21_V_per_m2": -4.2, "asymmetry": 0.35, "isotope": "59Co", "quadrupole_coupling_size_MHz": 42.7, "highest_NQR_line_MHz": 9.03}, "Ni": {"Vzz_1e21_V_per_m2": -3.83, "asymmetry": 0.68, "isotope": "61Ni", "quadrupole_coupling_size_MHz": 15.0, "highest_NQR_line_MHz": 8.05}, "As1": {"Vzz_1e21_V_per_m2": 1.74, "asymmetry": 0.15, "Vzz_axis": "at 54° to its shortest bond (to Ni)", "isotope": "75As", "quadrupole_coupling_size_MHz": 13.1, "highest_NQR_line_MHz": 6.55}, "As2": {"Vzz_1e21_V_per_m2": 1.4, "asymmetry": 0.41, "Vzz_axis": "at 54° to its shortest bond (to Co)", "isotope": "75As", "quadrupole_coupling_size_MHz": 10.5, "highest_NQR_line_MHz": 5.42}}}, "structure": {"cell": {"a": 5.266, "b": 3.645, "c": 7.527, "beta": 108.98}, "sites": [["Hf", "1a", 0, 0, 0], ["Hf", "1a", 0.4649, 0, 0.4844], ["Hf", "1b", 0.0705, 0.5, 0.6508], ["Hf", "1b", 0.5344, 0.5, 0.1249], ["Co", "1a", 0.3949, 0, 0.8626], ["Ni", "1b", 0.1324, 0.5, 0.2731], ["As", "1a", 0.8976, 0, 0.3576], ["As", "1b", 0.6362, 0.5, 0.774]], "relaxed_in": "r²SCAN", "starting_structure": "a calculated one from the Open Quantum Materials Database"}, "ground_state": {"method": "r²SCAN", "program": "our DFT code", "energy_above_hull_meV_per_atom": 8, "magnetic_order": "antiferromagnetic"}, "notes_on_the_results": {"notes": ["By Löwdin's projections, As1's p orbital along the axis of Vzz holds 1.30 electrons, and the two across it 1.31 each on average; As2's p orbital along the axis of Vzz holds 1.30 electrons, and the two across it 1.30 each on average. These counts move charge from anions to cations, so they compare only between sites with like neighbours, and to about 0.03 electron. In our tests an imbalance of under 0.2 electron followed the gradient poorly.", "At Hf1, Hf2, Hf3, Hf4, Co and Ni, a coarser mesh of k-points may change the gradient by up to a quarter, or by 0.04 × 10²¹ V/m² where it is small.", "Where the asymmetry is near 1, Vzz's sign and axis say little."]}, "run_times": {"this_property": ["Our DFT code, r²SCAN single point with electric field gradients, 2 runs (16 atoms, spin-polarised): 2.8 min (384 k-points) and 5.2 min (702 k-points) on 16 vCPUs (AMD EPYC).", "Our DFT code, r²SCAN single point (16 atoms, 384 k-points, spin-polarised): 4.0 min on 16 vCPUs (AMD EPYC).", "Together these used 3.2 vCPU-hours."]}}